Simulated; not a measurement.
{"title": "Ligand's swap with surface hydrogen, on Si(100)-(2×1), with one H on each dimer atom: AlMe₂Cl monomer swaps Me for the hydrogen of Si–H", "sort": "ligand's swap with surface hydrogen", "process": "Steps of this sort occur in area-selective deposition. These molecules and this surface are one of many combinations that were calculated for comparison, and need not be a working process.", "equation": "Si–H* + AlMe₂Cl → Si–Me* + AlHMeCl", "notation": "A star marks what is bound to the surface. Me is methyl. AlMe₂Cl arrives as a monomer. Such compounds can form dimers or chains, and the energies leave out what it takes to part those.", "surface": "Si(100)-(2×1), with one H on each dimer atom", "molecules": ["AlMe₂Cl, chlorodimethylaluminium (DMAC)"], "series": [{"series": "on Si(100)-(2×1), with one H on each dimer atom: a precursor of Al swaps Me for the hydrogen of Si–H", "what_changes": "the rest of the precursor", "here": "AlMe₂Cl monomer"}], "method": {"slab": "The slab was cut from the bulk crystal, with 7 atomic layers and an H-capped back. The lowest 2 layers and their H are held. The cell has r²SCAN+rVV10's own lattice constants. This is the flat monohydride, whereas a wafer that was last cleaned in HF is rougher and richer in H. For this record DFT relaxed all but the 32 held atoms of the slab's 80 (Si₅₆H₂₄), in a periodic cell of 10.87 by 10.87 Å at 90° (1.18 nm²) that is 27.5 Å high. Any DFT that went into making the slab beforehand, as for its lattice constants, was done in our DFT code, another plane-wave PAW code.", "dft": "Plane-wave PAW DFT in VASP 6.6.1, with a cutoff of 500 eV, a 2×2 mesh of k-points shifted from Γ by 0.5 and 0.5 of a step, Gaussian smearing of 0.01 eV and a dipole correction. Each gas is one molecule in a box, at the same cutoff. The PAW datasets are VASP's Al, C_GW_new, Cl_h, H_GW and Si, whose projectors are applied in real space on slabs. Structures were converged on r²SCAN+rVV10's own forces, to 0.03 eV/Å unless a doubt says otherwise, by our optimiser, in which a learned potential only chooses the next point. Each energy is then a single point from a fresh start, with its total moment held at a whole number. Where a closed shell on a slab had orbitals that polarise easily, or a narrow gap, a start with opposed moments was tried too, and a triplet if that won, if the gap was narrow or, in r²SCAN+rVV10, if one atom had filled and empty levels close together. A molecule with a small gap was tried at other total moments. Other methods began from r²SCAN+rVV10's moments, and on a slab kept an open shell's total. The lowest state is given, and that search can miss a lower one. The values in HSE06-D3(BJ), rev-vdW-DF2 and RPBE are such single points on r²SCAN+rVV10's structures, and not those methods' own minima or saddles. RPBE has no dispersion term, so can put a state that dispersion binds, as it does a large adsorbed molecule, far too high. Short launches in RPBE start each run, seed its spins, and print the charges of r²SCAN+rVV10's orbitals, which they then hold still. Their energies and forces, of which VASP can warn, aren't used.", "search": "Paths were searched with the potential PET-MAD (PET-MAD-S 1.6, learned from r²SCAN without spin), with D3(BJ) added. From 2 choices of reacting atoms it relaxed 224 poses with the bonds half made, tried to climb from 32 of them to saddles, and drove the bonds from 20 other starts, and found 4 paths, repeats included. A second learned potential made 156 further searches for saddles and relaxed 200 poses of the adsorbed gas. The path that is given began as the second potential's proposal. 4 of the lowest paths were then tried in DFT. The record gives one that runs downhill from the gas if there is one, and otherwise the lowest, preferring those without side reactions. Each saddle has a negative curvature in DFT, and was followed down on both sides. A lower path, or another reaction altogether, may exist. Any barrier between the gas and the path's start wasn't searched for in DFT.", "clusters": "A value “on a cluster” is the slab's in HSE06-D3(BJ), plus the named method's less HSE06-D3(BJ)'s on C2H26AlClSi11, which is cut from each structure around the reacting atoms, with H on its 16 cut bonds. A gas is its own cluster. Those runs are PySCF's, all-electron and scalar-relativistic (X2C), with density fitting and no counterpoise correction. The functionals are in x2c-TZVPPall with added diffuse functions, and the VV10 and rVV10 terms are evaluated on densities that were converged without them. Whatever the cluster leaves out, such as most of a molecule's binding by dispersion, stays the hybrid's. As a test of the cut, the change from r²SCAN+rVV10 to HSE06-D3(BJ) in the barrier differs by 0.00 eV between cluster and slab, or 0% of that value. In six other cases, ωB97M-V's values on a cluster lay a mean 0.07 eV (6%) from its values on the whole slab in our DFT code, mostly binding more, and 0.19 eV (25%) for one adsorption.", "zero_point_terms": "They are harmonic, from the vibrations of 16 atoms at and around the reacting bonds, with all the others held. Each is for r²SCAN+rVV10's own states, and needn't suit a method whose value is between others. DFT's are from central differences of 0.03 Å, which soften the turning of an X–H, so that a free H₂'s or HF's reads up to about 200i cm⁻¹. "}, "known_errors": ["This sort of step hasn't been checked against measurements. Where 17 of our saddles' energies from the gas were set against experiments, mostly for small molecules on silicon and metals, r²SCAN+rVV10 was off by 0.38 eV on average (70% of their mean size), and too low in 16. On the same structures the error was 0.30 eV (55%) in rev-vdW-DF2, 0.28 eV (51%) in RPBE. These checks, and any counts of repeated searches, are from calculations in our DFT code, another code. On our DFT code's structures for 81 cases, VASP's barriers and energies differed from that code's by a mean 0.016 eV in r²SCAN+rVV10 (1.4% of their mean size), by 0.009 eV or less in HSE06-D3(BJ) and RPBE (under 1%), and by 0.031 eV in rev-vdW-DF2 (3%). In the 38 quickest of 64 cases that were repeated whole, r²SCAN+rVV10's values differed by a median 0.013 eV (1%). But three of those searches ended with another path or site, and had values up to fourfold, or 1.5 eV, apart.", "In 97 random steps of this kind, searched with one potential, a second search with twice the tries found a path more than 0.1 eV lower, or one with no barrier, in 16, where barriers averaged 0.9 eV. Three slower ones hadn't ended, and neither search can find a mechanism that wasn't among its routes.", "In our DFT code, a finer k-mesh moved barriers and reaction energies by under 0.01 eV on average (under 1%), and by 0.17 eV at most.", "Energies are electronic ones, extrapolated to no smearing, with no zero-point, thermal or entropy terms and no spin–orbit coupling. They hold for this slab and coverage, and the slab's size wasn't varied for this case."], "reacting_bonds": {"site_and_mechanism": "at a SiH bonded to three Si", "bonds_to_form": ["Si55–C86", "Al81–H79"], "bonds_to_break": ["Si55–H79"], "bonds_free_to_break_or_stay": ["Al81–C86"]}, "outcome": "One saddle was found on the path.", "values": [{"quantity": "barrier", "definition": "The energy of the saddle less that of the path's start.", "eV": {"r²SCAN+rVV10": 1.06, "HSE06-D3(BJ)": 1.07, "rev-vdW-DF2": 1.04, "RPBE": 1.26, "ωB97M-V on a cluster": 1.2}, "agreement": "The slab's 3 methods with dispersion span 0.03 eV, or 3% of r²SCAN+rVV10's value.", "zero_point_term_to_add_eV": {"r²SCAN+rVV10": 0.03}}, {"quantity": "saddle's energy from the gas", "definition": "The energy of the saddle less that of the reactants apart. It's negative where the saddle lies below the gas's level.", "eV": {"r²SCAN+rVV10": 0.48, "HSE06-D3(BJ)": 0.36, "rev-vdW-DF2": 0.45, "RPBE": 1.46, "ωB97M-V on a cluster": 0.56}, "agreement": "The slab's 3 methods with dispersion agree on the sign, and span 0.12 eV, or 25% of r²SCAN+rVV10's value. RPBE, without dispersion, has the same sign as r²SCAN+rVV10.", "zero_point_term_to_add_eV": {"r²SCAN+rVV10": 0.05}}, {"quantity": "reverse barrier", "definition": "The energy of the saddle less that of the path's end.", "eV": {"r²SCAN+rVV10": 0.91, "HSE06-D3(BJ)": 1.0, "rev-vdW-DF2": 0.9, "RPBE": 0.87, "ωB97M-V on a cluster": 1.11}, "agreement": "The slab's 3 methods with dispersion span 0.10 eV, or 11% of r²SCAN+rVV10's value.", "zero_point_term_to_add_eV": {"r²SCAN+rVV10": 0.0}}, {"quantity": "largest rise", "definition": "Each method's own largest rise from one state to a later one, between the reactants and the products, among the states that it calculated. In r²SCAN+rVV10 it's from the path's start to the saddle.", "eV": {"r²SCAN+rVV10": 1.06, "HSE06-D3(BJ)": 1.07, "rev-vdW-DF2": 1.04, "RPBE": 1.46, "ωB97M-V on a cluster": 1.2}, "agreement": "The slab's 3 methods with dispersion span 0.03 eV, or 3% of r²SCAN+rVV10's value.", "zero_point_term_to_add_eV": {"r²SCAN+rVV10": 0.03}}, {"quantity": "adsorption energy", "definition": "The energy of the path's start less that of the reactants apart. It's negative where the gas binds, before it reacts. Only places near the reacting sites were searched.", "eV": {"r²SCAN+rVV10": -0.59, "HSE06-D3(BJ)": -0.71, "rev-vdW-DF2": -0.58, "RPBE": 0.2, "ωB97M-V on a cluster": -0.64}, "agreement": "The slab's 3 methods with dispersion agree on the sign, and span 0.13 eV, or 22% of r²SCAN+rVV10's value. RPBE, without dispersion, has the opposite sign to r²SCAN+rVV10.", "zero_point_term_to_add_eV": {"r²SCAN+rVV10": 0.02}}, {"quantity": "reaction energy", "definition": "The energy of the products apart less that of the reactants apart. It's negative where the step releases energy. The surface after was relaxed from this path's end, and may not be in its lowest form.", "eV": {"r²SCAN+rVV10": 0.06, "HSE06-D3(BJ)": 0.01, "rev-vdW-DF2": 0.01, "RPBE": 0.15, "ωB97M-V on a cluster": 0.03}, "agreement": "The slab's 3 methods with dispersion agree on the sign, and span 0.05 eV. RPBE, without dispersion, has the same sign as r²SCAN+rVV10.", "zero_point_term_to_add_eV": {"r²SCAN+rVV10": 0.0}}, {"quantity": "reaction energy before anything leaves", "definition": "The energy of the path's end less that of the reactants apart.", "eV": {"r²SCAN+rVV10": -0.43, "HSE06-D3(BJ)": -0.64, "rev-vdW-DF2": -0.45, "RPBE": 0.59, "ωB97M-V on a cluster": -0.56}, "agreement": "The slab's 3 methods with dispersion agree on the sign, and span 0.21 eV, or 49% of r²SCAN+rVV10's value. RPBE, without dispersion, has the opposite sign to r²SCAN+rVV10.", "zero_point_term_to_add_eV": {"r²SCAN+rVV10": 0.05}}, {"quantity": "desorption energy of what leaves", "definition": "The energy of the products apart less that of the path's end. It includes the surface's relaxation afterwards, and no barrier to it was searched for.", "eV": {"r²SCAN+rVV10": 0.49, "HSE06-D3(BJ)": 0.65, "rev-vdW-DF2": 0.46, "RPBE": -0.43, "ωB97M-V on a cluster": 0.59}, "agreement": "The slab's 3 methods with dispersion agree on the sign, and span 0.19 eV, or 39% of r²SCAN+rVV10's value. RPBE, without dispersion, has the opposite sign to r²SCAN+rVV10.", "zero_point_term_to_add_eV": {"r²SCAN+rVV10": -0.05}}], "rate_constants": {"about": "log₁₀ of rates in s⁻¹ over one saddle at one site, by harmonic transition-state theory. Each takes its method's energies, and r²SCAN+rVV10's quantum vibrations of the atoms that the zero-point terms cover, with those under 50 cm⁻¹ raised to that. The spread is that of the methods with dispersion. It isn't the whole error, since tunnelling, other paths, anharmonic motion and the other atoms' entropy are left out. None is given where a barrier is too low for the theory, or from a molecule that the method binds by under 3kT. They haven't been checked against measurements, and aren't rates of growth or etching.", "tables": [{"of": "From the gas over the saddle. It's for a free site and an ideal gas at 1 Torr, and holds while adsorbed molecules mostly desorb again. None is given where they would mostly fill the site.", "rates": [{"celsius": 100, "log10_per_second": {"r²SCAN+rVV10": -7.8, "HSE06-D3(BJ)": -6.3, "rev-vdW-DF2": -7.5, "RPBE": -21.1, "ωB97M-V on a cluster": -8.9}, "spread_in_decades": 2.6}, {"celsius": 200, "log10_per_second": {"r²SCAN+rVV10": -6.2, "HSE06-D3(BJ)": -5.0, "rev-vdW-DF2": -6.0, "RPBE": -16.7, "ωB97M-V on a cluster": -7.1}, "spread_in_decades": 2.1}, {"celsius": 300, "log10_per_second": {"r²SCAN+rVV10": -5.2, "HSE06-D3(BJ)": -4.2, "rev-vdW-DF2": -5.0, "RPBE": -13.8, "ωB97M-V on a cluster": -5.9}, "spread_in_decades": 1.7}, {"celsius": 400, "log10_per_second": {"r²SCAN+rVV10": -4.5, "HSE06-D3(BJ)": -3.6, "rev-vdW-DF2": -4.3, "RPBE": -11.8, "ωB97M-V on a cluster": -5.0}, "spread_in_decades": 1.4}]}, {"of": "From the path's start over the saddle. The molecule can desorb instead, so this doesn't rank gases by how readily they react.", "rates": [{"celsius": 100, "log10_per_second": {"r²SCAN+rVV10": -3.3, "HSE06-D3(BJ)": -3.4, "rev-vdW-DF2": -3.0, "RPBE": null, "ωB97M-V on a cluster": -5.1}, "spread_in_decades": 2.1}, {"celsius": 200, "log10_per_second": {"r²SCAN+rVV10": -0.3, "HSE06-D3(BJ)": -0.4, "rev-vdW-DF2": 0.0, "RPBE": null, "ωB97M-V on a cluster": -1.7}, "spread_in_decades": 1.7}, {"celsius": 300, "log10_per_second": {"r²SCAN+rVV10": 1.7, "HSE06-D3(BJ)": 1.6, "rev-vdW-DF2": 2.0, "RPBE": null, "ωB97M-V on a cluster": 0.5}, "spread_in_decades": 1.5}, {"celsius": 400, "log10_per_second": {"r²SCAN+rVV10": 3.1, "HSE06-D3(BJ)": 3.0, "rev-vdW-DF2": 3.3, "RPBE": null, "ωB97M-V on a cluster": 2.1}, "spread_in_decades": 1.2}]}, {"of": "Backwards from the path's end over the saddle. The molecule can desorb instead, so this doesn't rank gases by how readily they react.", "rates": [{"celsius": 100, "log10_per_second": {"r²SCAN+rVV10": -0.4, "HSE06-D3(BJ)": -1.6, "rev-vdW-DF2": -0.3, "RPBE": null, "ωB97M-V on a cluster": -3.1}, "spread_in_decades": 2.8}, {"celsius": 200, "log10_per_second": {"r²SCAN+rVV10": 2.2, "HSE06-D3(BJ)": 1.2, "rev-vdW-DF2": 2.3, "RPBE": null, "ωB97M-V on a cluster": 0.1}, "spread_in_decades": 2.2}, {"celsius": 300, "log10_per_second": {"r²SCAN+rVV10": 3.9, "HSE06-D3(BJ)": 3.1, "rev-vdW-DF2": 4.0, "RPBE": null, "ωB97M-V on a cluster": 2.1}, "spread_in_decades": 1.9}, {"celsius": 400, "log10_per_second": {"r²SCAN+rVV10": 5.1, "HSE06-D3(BJ)": 4.4, "rev-vdW-DF2": 5.1, "RPBE": null, "ωB97M-V on a cluster": 3.6}, "spread_in_decades": 1.5}]}]}, "notes": ["A separate search over sites and conformers found no product of this equation alone that lies more than 0.05 eV below this path's.", "HSE06-D3(BJ)'s exact exchange is on VASP's coarser grid (PRECFOCK = Fast). "], "states": {"about": "All of these are r²SCAN+rVV10's, unless a key names another method. An atom's number is its place in the cell, and a bonded neighbour is any atom within about 1.3 times the sum of the covalent radii, which at a saddle can be a mere contact. Energies count from the surface before the step, with any arriving gas far away. An imaginary wavenumber is from DFT's curvature along a direction that the optimiser's model gave, so its size is roughly a lower limit. Stiff vibrations are the harmonic ones above 1300 cm⁻¹, of the atoms around the reacting bonds alone. A slab's gap and edges are those of the whole thin slab at its k-points, surface states and underside included, so they aren't the material's own. Those points omit Γ, so they can overstate even the slab's gap, and serve only to compare states. Where a molecule has no bound empty level, its LUMO is a state of its box. The dipole is the whole cell's, and is positive where its positive end is on top. Bader's charges are left out where their basins were doubtful, and on a slab with covalent bonds between like atoms, where their signs can mislead. Hirshfeld's are on another scale, and are usually several times smaller. ", "in_order": [{"state": "the surface before the step", "is": "a minimum", "lengths_Å": {"Si55–H79": 1.49}, "stiff_vibrations_per_cm": [2153, 2159], "bonded_neighbours_Å": {"Si55": "H79 1.49, Si47 2.35, Si42 2.36, Si54 2.41", "H79": "Si55 1.49"}, "hirshfeld_charges_e": {"Si55": 0.07, "H79": -0.07}, "gap_eV": {"r²SCAN+rVV10": 1.69, "HSE06-D3(BJ)": 2.12}, "band_edges_from_the_vacuum_eV": {"r²SCAN+rVV10": {"highest_filled": -5.25, "lowest_empty": -3.56}, "HSE06-D3(BJ)": {"highest_filled": -5.5, "lowest_empty": -3.38}}, "dipole_e_Å": 0.04}, {"state": "the arriving gas", "is": "a molecule of AlC₂H₆Cl", "lengths_Å": {"Al81–C86": 1.94}, "bonded_neighbours_Å": {"Al81": "C86 1.94, C82 1.94, Cl90 2.11", "C86": "H87 1.09, H89 1.09, H88 1.10, Al81 1.94"}, "hirshfeld_charges_e": {"Al81": 0.56, "C86": -0.27}, "homo_lumo_gap_eV": {"r²SCAN+rVV10": 5.8, "HSE06-D3(BJ)": 6.48}}, {"state": "the path's start", "is": "a minimum", "energy_eV": -0.59, "lengths_Å": {"Si55–C86": 3.93, "Al81–H79": 1.91, "Si55–H79": 1.52, "Al81–C86": 1.95}, "bonded_neighbours_Å": {"Si55": "H79 1.52, Si47 2.35, Si42 2.35, Si54 2.40", "H79": "Si55 1.52, Al81 1.91", "Al81": "H79 1.91, C82 1.95, C86 1.95, Cl90 2.15", "C86": "H89 1.09, H87 1.10, H88 1.10, Al81 1.95"}, "hirshfeld_charges_e": {"Si55": 0.1, "H79": -0.07, "Al81": 0.45, "C86": -0.27}, "gap_eV": {"r²SCAN+rVV10": 1.68, "HSE06-D3(BJ)": 2.1}, "dipole_e_Å": -0.04}, {"state": "the saddle", "is": "a saddle", "energy_eV": 0.48, "lengths_Å": {"Si55–C86": 2.42, "Al81–H79": 1.67, "Si55–H79": 1.7, "Al81–C86": 2.04}, "angles_deg": {"H79–Si55–C86": 84, "Al81–C86–Si55": 73, "Si55–H79–Al81": 105, "C86–Al81–H79": 98}, "imaginary_wavenumber_per_cm": 210, "bonded_neighbours_Å": {"Si55": "H79 1.70, Si42 2.35, Si47 2.37, Si54 2.51, C86 2.42, Al81 2.68", "H79": "Al81 1.67, Si55 1.70", "Al81": "H79 1.67, C82 1.94, C86 2.04, Cl90 2.12, Si55 2.68", "C86": "H89 1.09, H87 1.09, H88 1.11, Al81 2.04, Si55 2.42"}, "hirshfeld_charges_e": {"Si55": 0.13, "H79": -0.1, "Al81": 0.38, "C86": -0.21}, "gap_eV": {"r²SCAN+rVV10": 1.65, "HSE06-D3(BJ)": 2.08}, "dipole_e_Å": 0.07}, {"state": "the path's end", "is": "a minimum", "energy_eV": -0.43, "lengths_Å": {"Si55–C86": 1.9, "Al81–H79": 1.6, "Si55–H79": 2.74, "Al81–C86": 3.01}, "bonded_neighbours_Å": {"Si55": "C86 1.90, Si47 2.37, Si42 2.37, Si54 2.40", "H79": "Al81 1.60", "Al81": "H79 1.60, H76 1.87, C82 1.94, Cl90 2.13, Si52 2.95", "C86": "H89 1.09, H87 1.09, H88 1.09, Si55 1.90"}, "hirshfeld_charges_e": {"Si55": 0.13, "H79": -0.15, "Al81": 0.38, "C86": -0.2}, "gap_eV": {"r²SCAN+rVV10": 1.66, "HSE06-D3(BJ)": 2.1}, "dipole_e_Å": -0.07, "other_bonds_since_the_reactants": "Si52–Al81 and H76–Al81 formed"}, {"state": "the surface after the step", "is": "a minimum", "lengths_Å": {"Si55–C86": 1.88}, "stiff_vibrations_per_cm": [1433, 1436, 2144, 3018, 3105, 3108], "bonded_neighbours_Å": {"Si55": "C86 1.88, Si47 2.36, Si42 2.36, Si54 2.41", "C86": "H89 1.09, H87 1.09, H88 1.09, Si55 1.88"}, "hirshfeld_charges_e": {"Si55": 0.12, "C86": -0.2}, "gap_eV": {"r²SCAN+rVV10": 1.68, "HSE06-D3(BJ)": 2.11}, "band_edges_from_the_vacuum_eV": {"r²SCAN+rVV10": {"highest_filled": -5.09, "lowest_empty": -3.41}, "HSE06-D3(BJ)": {"highest_filled": -5.33, "lowest_empty": -3.22}}, "dipole_e_Å": 0.15}, {"state": "the leaving gas", "is": "a molecule of AlCH₄Cl", "lengths_Å": {"Al81–H79": 1.58}, "stiff_vibrations_per_cm": [1434, 1435, 1957, 3013, 3086, 3109], "bonded_neighbours_Å": {"H79": "Al81 1.58", "Al81": "H79 1.58, C82 1.93, Cl90 2.10"}, "hirshfeld_charges_e": {"H79": -0.16, "Al81": 0.53}, "homo_lumo_gap_eV": {"r²SCAN+rVV10": 5.61, "HSE06-D3(BJ)": 6.26}}]}, "structures": {"about": "Positions in Å of the reacting groups and the atoms that hold them, with the vacuum along +z. The slab is periodic in its plane, so two bonded atoms may be printed a cell apart. The minima and saddles are r²SCAN+rVV10's.", "the path's start": "Si42 6.84 9.42 13.75; Si47 9.60 12.17 13.68; Si52 4.92 14.12 14.95; Si54 10.39 8.64 14.92; Si55 8.70 10.34 14.84; H76 5.31 13.80 16.35; H79 8.45 10.81 16.27; Al81 7.39 10.68 17.85; C82 8.10 12.35 18.55; H83 7.54 12.67 19.43; H84 8.03 13.16 17.81; H85 9.15 12.27 18.85; C86 7.89 8.88 18.41; H87 7.85 8.16 17.58; H88 7.20 8.51 19.17; H89 8.90 8.85 18.83; Cl90 5.45 10.86 16.94", "the saddle": "Si42 6.86 9.42 13.72; Si47 9.60 12.15 13.69; Si52 4.92 14.11 14.94; Si54 10.36 8.68 14.93; Si55 8.57 10.44 14.97; H76 5.30 13.77 16.34; H79 7.51 11.69 15.43; Al81 7.33 11.53 17.09; C82 8.01 13.09 18.02; H83 7.97 12.94 19.10; H84 7.44 13.98 17.79; H85 9.06 13.29 17.75; C86 8.53 9.90 17.33; H87 8.31 8.87 17.03; H88 8.07 9.97 18.34; H89 9.60 10.01 17.49; Cl90 5.33 10.85 17.35", "the path's end": "Si42 6.91 9.45 13.78; Si47 9.58 12.12 13.74; Si52 4.86 14.16 14.84; Si54 10.42 8.61 14.88; Si55 8.74 10.31 15.02; H76 5.12 13.93 16.33; H79 6.90 12.32 15.40; Al81 6.42 12.69 16.87; C82 7.41 13.86 18.07; H83 7.80 13.28 18.92; H84 6.79 14.66 18.48; H85 8.26 14.33 17.57; C86 8.58 10.60 16.89; H87 7.59 10.32 17.26; H88 8.79 11.64 17.15; H89 9.31 9.99 17.41; Cl90 5.06 11.28 17.70"}, "run_times": ["search for the step's paths with the learned potential PET-MAD and D3(BJ) (90 atoms): 3,055 s on 16 vCPUs (AMD EPYC).", "first guesses at the step's saddles with the learned potential PET-MAD and D3(BJ) (90 atoms): 350 s on 16 vCPUs (AMD EPYC).", "searches for saddles and their ends with a learned potential, and not DFT, 3 runs (90 atoms): 21 to 249 s each on one shared H100.", "relaxations with a learned potential, and not DFT, 2 runs (83 to 90 atoms): 21 to 23 s each on one shared H100.", "checks of the proposed structures with the learned potential PET-MAD and D3(BJ), 2 runs (90 atoms): 36 to 84 s each on 8 vCPUs (AMD EPYC, Intel Xeon).", "search for the lowest product with the learned potential PET-MAD and D3(BJ) (90 atoms): 191 s on 16 vCPUs (AMD EPYC).", "single points of a molecule or a capped cluster in HSE06-D3(BJ), ωB97M-V, r²SCAN+rVV10, in a triple-zeta basis, in PySCF, 5 runs (31 to 41 atoms): 223 to 706 s each on 16 vCPUs (AMD EPYC, Intel Xeon).", "single points of a molecule or a capped cluster in HSE06-D3(BJ), ωB97M-V, r²SCAN+rVV10, in a triple-zeta basis, in PySCF, 2 runs (7 to 10 atoms): 33 to 41 s each on 8 vCPUs (AMD EPYC, Intel Xeon)."]}